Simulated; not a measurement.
{"material": "amorphous SiO₂/largely crystalline HfO₂ with an oxide layer of 75% Th and 25% Al", "family": "dipole layers between amorphous silica and largely crystalline hafnia", "design": {"dopant": "Th", "codopant": "Al", "share": 25}, "added_cations_1e14_per_cm2": {"Al": 1.81, "Th": 5.44}, "method": "Learned potentials made this structure. NEP89 quenched the two films, and PET-MAD relaxed them, and then, with every mass set to 25 u, melted the middle of the stack at 5000 K, held it at 3200 K for 4.5 ps, cooled it to 1400 K in 9 ps and then to 100 K, and relaxed it. r²SCAN at 500 eV (PAW, Γ point, dipole correction) then relaxed it for up to 12 steps, towards 0.12 eV/Å. Atoms tagged 0 stayed where the potentials put them, and those tagged 2 moved as one body. The undoped stacks' and crystalline oxides' values were calculated beforehand in the DFT code, with the same PAW files. A threshold shift is the vacuum step of a blank, which is the same stack with a layer of HfO₂, less this stack's.", "check_against_measurements": "This method missed its check: for six elements, differences between mean shifts were 0.32 V off, where 0.25 was allowed and predicting no change gives 0.44. That supports a large change's direction, and not its size. The other quantities are unchecked. Measured with Al alone, in other stacks: +40 mV for each 10¹⁴/cm² (Suarez-Segovia et al., IEEE Electron Device Letters), and +0.12 V for 0.56 nm of its oxide (Zheng et al., IEEE Transactions on Electron Devices, 2022). No measured shift was compared for Th.", "limits": "There is no silicon channel, gate metal or fixed charge, and the layer was put at the interface by hand. The potentials have no explicit long-range electrostatics. PET-MAD's energies favour large dipoles more than r²SCAN's do, so it probably exaggerates differences between layers. The slab's free faces can set its gap. The melt's height is fixed by an assumed volume for each oxide, which the added thickness mostly repeats.", "note": "This is one small glass. Its step scatters from glass to glass by 0.6 to 1.2 V, depending on the layer, so only the mean of many is a prediction. A state's shares are as the DFT code divides it among the atoms, and another division would give other shares.", "zero_of_the_shifts": "The blank only adds HfO₂ to HfO₂, which should shift nothing, yet its vacuum step lies 0.26 ± 0.05 V from that of the stack with no layer, for an unknown cause. So the zero of these shifts is unsure by about that much, and those from the blank were mostly more negative than the measured ones. This layer's mean shift is negative from the blank and positive from the stack with no layer, so the calculation doesn't show which way it moves a threshold.", "threshold_shift_of_all_cells_V": {"mean": -0.252, "standard_error": 0.064, "cells": 127, "mean_from_the_stack_with_no_layer": 0.019}, "r2SCAN": {"vacuum_step_hafnia_less_silica_eV": -0.104, "slab_gap_eV": 3.76, "highest_filled_state_shares": {"Si": 0.0, "O": 0.96, "Hf": 0.04, "Al": 0.0, "Th": 0.0}, "lowest_empty_state_shares": {"Si": 0.14, "O": 0.57, "Hf": 0.03, "Al": 0.0, "Th": 0.25}, "threshold_shift_V": -1.691, "largest_force_left_eV_per_angstrom": 0.112, "dopants": {"Al": {"effective_coordination_number": 4.36, "oxygen_bond_angstrom": 1.787, "share_of_its_oxygens_on_Si": 0.11, "share_of_its_oxygens_on_Hf": 0.89}, "Th": {"effective_coordination_number": 5.42, "oxygen_bond_angstrom": 2.322, "share_of_its_oxygens_on_Si": 0.25, "share_of_its_oxygens_on_Hf": 0.71}}, "Si_O_Si_bridges": 44, "oxygens_on_one_Si": 8, "O_O_bonds": 0}, "structure_from_the_learned_potentials": {"cell_angstrom": [10.5, 10.5, 29.0], "elements": "Si O O Si O O Si O O O O O O O O O O O Si Si O Si O O O O Si Si O O Si O O Si Si O Si O Si Si O O O O Si Si O O O O O O O Si Si O O O Si Si Si O O Si O O O Si O O O Si O O O O Hf O O O O Hf O O O O Hf O O O O O O Hf O Hf O O Hf O O O O Hf Hf Hf Hf Hf O Hf Hf Hf Hf O Hf Hf Hf O Hf O O O O Hf O Hf O O O O O O O O O O Hf O O Hf O Hf O O O Al Th O O Th O O Th O O Th O Th O O O O O O O Th Al", "tags": "00100110100011011001000010011011101100100111100001101101110010010111010111121121111211222212122221221222112121112122112211122111221212221122211211111111111111111111111", "positions_angstrom": [[9.808, 4.388, 5.972], [6.827, 3.411, 7.766], [2.179, 5.691, 13.335], [0.954, 9.727, 6.419], [6.502, 7.398, 5.424], [4.94, 7.088, 9.862], [2.857, 4.481, 9.176], [2.878, 5.903, 8.328], [0.75, 8.96, 10.167], [0.759, 0.532, 5.434], [5.803, 4.938, 5.976], [9.678, 7.114, 7.427], [5.065, 2.789, 19.698], [6.565, 2.422, 10.088], [9.866, 4.404, 7.587], [2.959, 8.339, 8.978], [8.268, 1.413, 11.815], [4.779, 7.23, 7.261], [6.358, 0.833, 6.408], [8.676, 0.244, 12.867], [8.28, 4.0, 5.578], [10.03, 7.358, 5.864], [0.396, 3.266, 5.479], [7.738, 0.859, 7.306], [6.034, 4.824, 10.006], [0.888, 8.255, 5.738], [6.811, 3.658, 6.169], [10.472, 10.333, 10.6], [3.074, 9.712, 11.208], [4.859, 0.7, 7.124], [10.138, 4.191, 9.169], [6.517, 7.158, 16.166], [6.623, 2.466, 14.118], [3.263, 0.778, 7.558], [5.859, 3.518, 9.076], [3.072, 4.783, 10.772], [3.914, 7.117, 8.604], [10.159, 9.804, 7.441], [7.504, 3.807, 13.741], [6.037, 6.415, 6.619], [4.265, 3.652, 8.585], [0.182, 6.312, 15.195], [7.697, 3.889, 12.076], [1.294, 3.934, 9.187], [3.036, 5.866, 11.999], [0.844, 1.93, 6.284], [7.196, 6.24, 7.777], [6.655, 10.052, 5.426], [10.175, 5.834, 5.298], [3.759, 1.574, 11.771], [9.606, 5.481, 10.069], [2.39, 1.992, 6.847], [1.158, 0.947, 10.824], [2.81, 0.795, 10.755], [7.415, 8.677, 5.821], [7.29, 9.914, 13.141], [9.192, 3.062, 9.908], [3.206, 0.949, 9.175], [9.21, 0.554, 7.953], [8.287, 7.394, 8.196], [7.953, 2.727, 10.952], [6.299, 2.237, 5.563], [8.869, 8.301, 5.176], [2.288, 8.54, 10.414], [10.222, 1.77, 7.484], [8.477, 7.704, 9.749], [6.12, 1.489, 17.824], [5.675, 6.092, 10.898], [7.6, 8.695, 7.463], [9.311, 0.309, 9.56], [2.43, 9.941, 7.087], [8.708, 6.573, 10.9], [2.843, 0.414, 19.917], [8.242, 2.64, 19.085], [6.303, 5.217, 20.227], [6.285, 9.028, 23.812], [5.148, 5.332, 16.028], [2.932, 10.448, 17.07], [2.787, 9.031, 23.814], [3.014, 7.633, 19.454], [9.89, 5.362, 20.212], [9.804, 2.12, 15.548], [8.164, 1.53, 16.502], [4.531, 6.626, 21.81], [3.16, 0.111, 14.46], [1.382, 2.508, 15.323], [4.53, 2.628, 23.386], [9.783, 6.59, 23.771], [1.033, 9.35, 22.001], [2.783, 3.776, 23.824], [8.088, 5.063, 18.333], [6.281, 1.335, 23.757], [4.962, 9.21, 17.381], [2.784, 10.465, 22.281], [1.026, 1.38, 21.801], [6.285, 10.466, 22.284], [4.529, 1.375, 21.801], [10.494, 0.44, 17.182], [9.785, 10.47, 22.287], [9.785, 9.033, 23.819], [6.36, 3.752, 16.602], [4.534, 9.348, 21.995], [8.034, 1.379, 21.805], [4.535, 7.882, 23.391], [0.856, 0.37, 18.998], [7.815, 0.625, 18.816], [1.031, 2.628, 23.391], [3.522, 8.9, 15.768], [6.278, 3.777, 23.814], [1.105, 6.963, 19.52], [8.052, 6.486, 19.676], [9.852, 3.907, 18.709], [8.036, 7.882, 23.392], [9.519, 7.496, 18.816], [6.282, 5.216, 22.29], [2.782, 5.217, 22.297], [4.525, 0.397, 18.53], [6.712, 5.2, 14.236], [1.034, 7.884, 23.396], [9.781, 1.337, 23.762], [4.902, 5.287, 18.027], [0.79, 2.492, 19.171], [5.054, 1.267, 15.508], [9.783, 5.22, 22.297], [8.037, 6.628, 21.809], [3.078, 1.67, 15.941], [9.616, 0.111, 19.922], [6.225, 10.493, 19.87], [8.034, 4.102, 22.004], [8.038, 9.351, 21.999], [2.902, 5.177, 20.207], [2.784, 6.589, 23.767], [7.855, 9.422, 17.578], [2.779, 1.335, 23.752], [1.033, 4.103, 22.009], [6.287, 6.586, 23.762], [6.456, 3.702, 18.639], [9.774, 9.851, 11.995], [4.529, 4.099, 21.999], [8.032, 2.63, 23.391], [9.781, 3.779, 23.823], [4.537, 6.464, 19.647], [3.369, 2.181, 17.895], [1.029, 6.631, 21.813], [5.102, 8.843, 14.334], [6.46, 8.325, 17.518], [2.981, 2.87, 20.016], [1.005, 8.862, 18.594], [9.036, 8.316, 14.739], [7.097, 7.614, 14.011], [1.103, 5.596, 18.107], [2.303, 7.246, 11.404], [5.071, 0.513, 13.386], [3.718, 3.932, 15.645], [10.216, 3.738, 16.812], [10.003, 8.722, 16.861], [8.953, 3.552, 14.405], [1.648, 4.891, 15.921], [4.674, 6.077, 12.203], [9.505, 0.7, 14.14], [6.347, 7.522, 19.089], [1.497, 8.636, 15.378], [7.111, 6.571, 11.493], [3.627, 6.769, 15.885], [9.389, 6.934, 12.289], [0.574, 7.636, 13.594], [6.546, 2.079, 16.042]]}, "structure_after_r2SCAN": {"cell_angstrom": [10.5, 10.5, 29.0], "elements": "Si O O Si O O Si O O O O O O O O O O O Si Si O Si O O O O Si Si O O Si O O Si Si O Si O Si Si O O O O Si Si O O O O O O O Si Si O O O Si Si Si O O Si O O O Si O O O Si O O O O Hf O O O O Hf O O O O Hf O O O O O O Hf O Hf O O Hf O O O O Hf Hf Hf Hf Hf O Hf Hf Hf Hf O Hf Hf Hf O Hf O O O O Hf O Hf O O O O O O O O O O Hf O O Hf O Hf O O O Al Th O O Th O O Th O O Th O Th O O O O O O O Th Al", "tags": "00100110100011011001000010011011101100100111100001101101110010010111010111121121111211222212122221221222112121112122112211122111221212221122211211111111111111111111111", "positions_angstrom": [[9.808, 4.388, 5.972], [6.827, 3.411, 7.766], [2.185, 5.698, 13.254], [0.954, 9.727, 6.419], [6.502, 7.398, 5.424], [4.948, 7.094, 9.854], [2.865, 4.473, 9.158], [2.878, 5.903, 8.328], [0.784, 8.962, 10.094], [0.759, 0.532, 5.434], [5.803, 4.938, 5.976], [9.678, 7.114, 7.427], [5.265, 2.892, 19.479], [6.582, 2.42, 10.077], [9.866, 4.404, 7.587], [3.006, 8.378, 8.936], [8.355, 1.446, 11.749], [4.779, 7.23, 7.261], [6.358, 0.833, 6.408], [8.795, 0.292, 12.805], [8.28, 4.0, 5.578], [10.03, 7.358, 5.864], [0.396, 3.266, 5.479], [7.738, 0.859, 7.306], [6.044, 4.832, 9.973], [0.888, 8.255, 5.738], [6.811, 3.658, 6.169], [10.503, 10.329, 10.538], [3.067, 9.744, 11.181], [4.859, 0.7, 7.124], [10.166, 4.185, 9.153], [6.718, 7.259, 16.014], [6.767, 2.524, 13.97], [3.263, 0.778, 7.558], [5.858, 3.512, 9.076], [3.079, 4.764, 10.745], [3.914, 7.117, 8.604], [10.159, 9.804, 7.441], [7.636, 3.873, 13.627], [6.037, 6.415, 6.619], [4.265, 3.652, 8.585], [0.276, 6.456, 15.11], [7.794, 3.957, 11.954], [1.312, 3.917, 9.147], [3.065, 5.86, 11.945], [0.844, 1.93, 6.284], [7.196, 6.24, 7.777], [6.655, 10.052, 5.426], [10.175, 5.834, 5.298], [3.775, 1.643, 11.687], [9.641, 5.474, 10.05], [2.39, 1.992, 6.847], [1.159, 0.967, 10.757], [2.811, 0.83, 10.733], [7.415, 8.677, 5.821], [7.411, 9.983, 13.079], [9.214, 3.042, 9.825], [3.224, 0.95, 9.157], [9.21, 0.554, 7.953], [8.287, 7.394, 8.196], [8.001, 2.743, 10.893], [6.299, 2.237, 5.563], [8.869, 8.301, 5.176], [2.324, 8.566, 10.364], [10.222, 1.77, 7.484], [8.514, 7.699, 9.74], [6.326, 1.594, 17.641], [5.688, 6.087, 10.877], [7.6, 8.695, 7.463], [9.302, 0.289, 9.544], [2.43, 9.941, 7.087], [8.725, 6.547, 10.881], [3.068, 0.535, 19.72], [8.457, 2.752, 18.88], [6.54, 5.322, 20.001], [6.524, 9.166, 23.584], [5.311, 5.387, 15.835], [3.09, 10.539, 16.919], [3.026, 9.169, 23.585], [3.259, 7.736, 19.139], [10.128, 5.472, 19.988], [9.993, 2.202, 15.411], [8.346, 1.595, 16.324], [4.77, 6.763, 21.581], [3.316, 0.205, 14.304], [1.554, 2.617, 15.128], [4.769, 2.765, 23.157], [10.022, 6.727, 23.542], [1.272, 9.488, 21.772], [3.022, 3.914, 23.595], [8.309, 5.17, 18.114], [6.52, 1.472, 23.528], [5.167, 9.326, 17.176], [3.023, 10.603, 22.052], [1.265, 1.517, 21.572], [6.524, 10.604, 22.055], [4.768, 1.513, 21.572], [10.713, 0.564, 16.961], [10.024, 10.607, 22.058], [10.024, 9.171, 23.59], [6.552, 3.827, 16.402], [4.773, 9.486, 21.766], [8.273, 1.516, 21.576], [4.774, 8.019, 23.162], [1.109, 0.482, 18.764], [8.044, 0.737, 18.618], [1.27, 2.765, 23.162], [3.69, 8.987, 15.617], [6.517, 3.914, 23.585], [1.359, 7.051, 19.306], [8.273, 6.588, 19.459], [10.047, 4.005, 18.521], [8.275, 8.02, 23.163], [9.742, 7.577, 18.587], [6.521, 5.354, 22.061], [3.021, 5.355, 22.068], [4.742, 0.515, 18.349], [6.834, 5.259, 14.09], [1.273, 8.021, 23.167], [10.02, 1.475, 23.533], [5.12, 5.378, 17.822], [1.014, 2.618, 18.964], [5.216, 1.326, 15.375], [10.022, 5.357, 22.068], [8.276, 6.765, 21.58], [3.236, 1.774, 15.778], [9.848, 0.244, 19.683], [6.446, 10.602, 19.664], [8.273, 4.239, 21.775], [8.276, 9.488, 21.77], [3.111, 5.318, 19.979], [3.023, 6.726, 23.538], [8.058, 9.525, 17.39], [3.018, 1.472, 23.523], [1.272, 4.241, 21.78], [6.526, 6.724, 23.533], [6.665, 3.81, 18.438], [9.829, 9.833, 11.927], [4.768, 4.236, 21.77], [8.271, 2.768, 23.162], [10.02, 3.916, 23.594], [4.765, 6.578, 19.426], [3.554, 2.283, 17.697], [1.268, 6.768, 21.584], [5.234, 8.922, 14.141], [6.657, 8.45, 17.342], [3.173, 2.993, 19.816], [1.209, 8.975, 18.422], [9.211, 8.472, 14.556], [7.246, 7.705, 13.909], [1.335, 5.712, 17.877], [2.371, 7.249, 11.313], [5.207, 0.598, 13.257], [3.884, 4.001, 15.463], [10.398, 3.834, 16.624], [10.199, 8.808, 16.7], [9.099, 3.63, 14.248], [1.784, 4.989, 15.724], [4.691, 6.052, 12.172], [9.701, 0.797, 13.992], [6.57, 7.628, 18.892], [1.675, 8.714, 15.193], [7.121, 6.589, 11.435], [3.824, 6.854, 15.684], [9.39, 6.92, 12.268], [0.65, 7.731, 13.474], [6.717, 2.14, 15.889]]}, "run_times": ["melt and quench of 2 cells with the learned potential PET-MAD, 64 runs (167 atoms): 3,600 to 5,682 s each on 4 vCPUs (AMD EPYC).", "r²SCAN relaxation, 127 runs (167 atoms): 162 to 1,112 s each on 16 vCPUs (AMD EPYC, Intel Xeon).", "HSE06 single point, 4 runs (167 atoms): 688 to 862 s each on 16 vCPUs (AMD EPYC, Intel Xeon)."]}